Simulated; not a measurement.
{"material": "amorphous SiO₂/largely crystalline HfO₂ with an oxide layer of 75% Mg and 25% Ga", "family": "dipole layers between amorphous silica and largely crystalline hafnia", "design": {"dopant": "Ga", "codopant": "Mg", "share": 75}, "added_cations_1e14_per_cm2": {"Ga": 1.81, "Mg": 5.44}, "method": "Learned potentials made this structure. NEP89 quenched the two films, and PET-MAD relaxed them, and then, with every mass set to 25 u, melted the middle of the stack at 5000 K, held it at 3200 K for 4.5 ps, cooled it to 1400 K in 9 ps and then to 100 K, and relaxed it. r²SCAN at 500 eV (PAW, Γ point, dipole correction) then relaxed it for up to 12 steps, towards 0.12 eV/Å. Atoms tagged 0 stayed where the potentials put them, and those tagged 2 moved as one body. The undoped stacks' and crystalline oxides' values were calculated beforehand in the DFT code, with the same PAW files. A threshold shift is the vacuum step of a blank, which is the same stack with a layer of HfO₂, less this stack's.", "check_against_measurements": "This method missed its check: for six elements, differences between mean shifts were 0.32 V off, where 0.25 was allowed and predicting no change gives 0.44. That supports a large change's direction, and not its size. The other quantities are unchecked. No measured shift was compared for Ga.", "limits": "There is no silicon channel, gate metal or fixed charge, and the layer was put at the interface by hand. The potentials have no explicit long-range electrostatics. PET-MAD's energies favour large dipoles more than r²SCAN's do, so it probably exaggerates differences between layers. The slab's free faces can set its gap. The melt's height is fixed by an assumed volume for each oxide, which the added thickness mostly repeats.", "note": "This is one small glass. Its step scatters from glass to glass by 0.6 to 1.2 V, depending on the layer, so only the mean of many is a prediction. A state's shares are as the DFT code divides it among the atoms, and another division would give other shares.", "zero_of_the_shifts": "The blank only adds HfO₂ to HfO₂, which should shift nothing, yet its vacuum step lies 0.26 ± 0.05 V from that of the stack with no layer, for an unknown cause. So the zero of these shifts is unsure by about that much, and those from the blank were mostly more negative than the measured ones. This layer's mean shift is negative from the blank and positive from the stack with no layer, so the calculation doesn't show which way it moves a threshold.", "threshold_shift_of_all_cells_V": {"mean": -0.257, "standard_error": 0.077, "cells": 128, "mean_from_the_stack_with_no_layer": 0.007}, "r2SCAN": {"vacuum_step_hafnia_less_silica_eV": -1.066, "slab_gap_eV": 4.345, "highest_filled_state_shares": {"O": 0.94, "Si": 0.04, "Hf": 0.01, "Mg": 0.01, "Ga": 0.0}, "lowest_empty_state_shares": {"O": 0.39, "Si": 0.0, "Hf": 0.59, "Mg": 0.01, "Ga": 0.01}, "threshold_shift_V": 0.519, "largest_force_left_eV_per_angstrom": 0.42, "dopants": {"Ga": {"effective_coordination_number": 4.28, "oxygen_bond_angstrom": 1.883, "share_of_its_oxygens_on_Si": 0.25, "share_of_its_oxygens_on_Hf": 0.75}, "Mg": {"effective_coordination_number": 4.23, "oxygen_bond_angstrom": 2.01, "share_of_its_oxygens_on_Si": 0.08, "share_of_its_oxygens_on_Hf": 0.92}}, "Si_O_Si_bridges": 45, "oxygens_on_one_Si": 6, "O_O_bonds": 0}, "structure_from_the_learned_potentials": {"cell_angstrom": [10.5, 10.5, 28.0], "elements": "O O Si Si O O O O O Si O O O Si Si Si O O Si O Si O O Si O Si O Si O O O O O O O Si Si O Si O Si Si Si O O O Si Si O Si O O O O Si O O Si O O O O O O Si O O O O O Si O Hf O O O O Hf Hf Hf O O O O O Hf O Hf O Hf O O O O Hf Hf O O Hf O O O Hf Hf Hf O O O O Hf O O Hf O O Hf Hf O O O O O O O O Hf O Hf O O O O Hf O O O Hf Hf O Hf O O Hf O Mg O O O O O Mg O Ga Mg Mg Ga Mg O Mg O O", "tags": "01011100010100111110101100111011011000000010000101000001101110110101001122121222111121212111222212121112122211222112112212211112111212212221121211111111111111111", "positions_angstrom": [[4.548, 9.423, 6.169], [9.905, 3.578, 9.158], [1.286, 8.733, 8.778], [0.446, 2.455, 9.684], [4.648, 2.786, 14.656], [3.606, 0.449, 10.144], [8.358, 1.677, 8.339], [8.595, 7.397, 7.632], [8.01, 4.345, 7.444], [4.221, 6.197, 10.116], [7.079, 8.586, 5.679], [10.174, 1.578, 10.808], [4.397, 6.359, 8.556], [4.321, 5.8, 7.059], [4.049, 7.966, 12.331], [2.635, 10.228, 11.174], [8.94, 8.682, 9.977], [7.676, 5.817, 12.391], [9.177, 5.928, 11.705], [0.946, 1.65, 8.321], [9.351, 7.335, 9.1], [2.76, 8.645, 8.09], [5.974, 1.334, 9.586], [4.133, 4.123, 13.951], [8.089, 6.135, 5.453], [7.242, 4.876, 6.1], [9.663, 7.433, 12.175], [4.404, 1.728, 9.613], [3.602, 9.542, 12.34], [6.336, 0.711, 5.197], [3.873, 7.633, 10.764], [2.987, 5.243, 10.475], [6.229, 2.314, 7.236], [5.562, 7.485, 12.781], [3.054, 3.886, 12.741], [0.662, 1.818, 6.71], [0.393, 9.435, 6.103], [3.767, 2.085, 8.171], [6.037, 2.273, 5.639], [2.039, 2.406, 6.134], [8.977, 3.139, 7.908], [6.831, 1.205, 8.237], [0.171, 0.886, 12.182], [0.237, 0.528, 5.804], [6.647, 10.227, 7.616], [4.456, 2.57, 5.498], [3.451, 2.866, 6.753], [9.021, 8.811, 11.608], [1.895, 8.942, 5.661], [2.969, 3.776, 11.125], [9.952, 2.892, 6.625], [6.951, 3.549, 5.127], [3.434, 4.455, 7.036], [9.718, 8.455, 5.51], [8.378, 7.651, 6.045], [4.28, 2.95, 10.653], [1.7, 3.061, 10.473], [3.227, 8.516, 6.516], [10.374, 1.614, 13.611], [10.119, 4.814, 12.281], [1.798, 0.756, 12.109], [3.613, 6.975, 6.189], [5.397, 4.951, 13.382], [5.575, 5.684, 10.841], [6.135, 9.835, 6.118], [8.952, 6.083, 10.062], [0.512, 7.299, 8.954], [10.025, 9.932, 12.166], [0.296, 9.447, 7.716], [5.799, 5.492, 6.493], [6.107, 5.961, 12.349], [1.577, 9.382, 10.257], [1.381, 0.047, 21.343], [5.215, 8.801, 20.864], [1.318, 6.868, 19.291], [0.012, 0.051, 22.816], [7.347, 2.032, 16.549], [9.218, 1.796, 22.443], [1.38, 7.047, 21.342], [9.218, 8.795, 22.446], [3.407, 5.03, 15.142], [1.962, 2.21, 17.273], [5.166, 1.253, 17.513], [6.496, 6.989, 19.144], [5.261, 7.05, 22.822], [7.162, 9.252, 14.231], [8.072, 0.046, 22.872], [5.48, 5.165, 18.611], [2.492, 1.797, 21.059], [10.392, 5.308, 18.681], [3.889, 4.23, 17.909], [6.424, 10.335, 19.298], [0.013, 7.05, 22.817], [8.072, 3.547, 22.87], [3.965, 8.796, 22.447], [6.629, 7.047, 21.348], [3.503, 9.478, 18.268], [10.465, 5.303, 20.859], [1.408, 1.394, 15.301], [7.74, 1.797, 21.06], [8.951, 9.954, 14.978], [1.222, 3.693, 19.299], [7.554, 7.121, 17.047], [1.38, 3.547, 21.342], [5.298, 8.694, 18.747], [8.072, 7.046, 22.873], [5.261, 0.049, 22.821], [7.741, 5.298, 21.059], [1.439, 3.386, 15.031], [6.996, 1.576, 18.5], [7.743, 8.796, 21.06], [5.261, 3.549, 22.822], [3.964, 5.296, 22.448], [1.448, 5.405, 17.303], [9.383, 3.682, 18.085], [3.965, 1.796, 22.449], [5.327, 1.127, 15.508], [2.818, 7.839, 15.982], [10.466, 8.801, 20.86], [5.214, 5.302, 20.865], [1.222, 9.807, 14.684], [0.012, 3.548, 22.815], [2.82, 3.548, 22.87], [6.398, 8.705, 17.1], [0.367, 8.689, 17.25], [0.158, 1.951, 18.491], [6.571, 3.506, 19.156], [6.63, 0.046, 21.349], [9.148, 6.738, 18.103], [1.154, 0.257, 19.137], [8.922, 0.785, 18.662], [2.82, 0.047, 22.871], [10.373, 8.508, 15.312], [10.465, 1.802, 20.857], [2.494, 8.797, 21.056], [8.91, 3.596, 14.997], [9.217, 5.297, 22.444], [6.629, 3.547, 21.348], [5.214, 1.802, 20.864], [2.267, 7.988, 17.843], [7.609, 9.117, 12.331], [2.819, 7.047, 22.869], [8.741, 1.608, 15.007], [2.492, 5.297, 21.058], [8.02, 3.916, 16.657], [0.502, 6.567, 14.781], [10.255, 1.349, 16.429], [3.276, 0.633, 15.671], [7.006, 0.862, 14.247], [3.02, 7.366, 13.377], [10.438, 4.516, 14.16], [6.673, 5.33, 16.966], [2.431, 3.969, 16.58], [3.224, 9.362, 14.702], [2.655, 5.283, 19.014], [2.32, 6.502, 14.821], [10.03, 9.554, 18.917], [5.24, 9.67, 14.751], [3.26, 0.878, 17.89], [3.968, 6.862, 18.568], [8.209, 7.625, 15.241]]}, "structure_after_r2SCAN": {"cell_angstrom": [10.5, 10.5, 28.0], "elements": "O O Si Si O O O O O Si O O O Si Si Si O O Si O Si O O Si O Si O Si O O O O O O O Si Si O Si O Si Si Si O O O Si Si O Si O O O O Si O O Si O O O O O O Si O O O O O Si O Hf O O O O Hf Hf Hf O O O O O Hf O Hf O Hf O O O O Hf Hf O O Hf O O O Hf Hf Hf O O O O Hf O O Hf O O Hf Hf O O O O O O O O Hf O Hf O O O O Hf O O O Hf Hf O Hf O O Hf O Mg O O O O O Mg O Ga Mg Mg Ga Mg O Mg O O", "tags": "01011100010100111110101100111011011000000010000101000001101110110101001122121222111121212111222212121112122211222112112212211112111212212221121211111111111111111", "positions_angstrom": [[4.548, 9.423, 6.169], [9.895, 3.569, 9.162], [1.286, 8.733, 8.778], [0.374, 2.39, 9.675], [4.349, 2.721, 14.487], [3.548, 0.443, 10.164], [8.358, 1.677, 8.339], [8.595, 7.397, 7.632], [8.01, 4.345, 7.444], [4.012, 6.09, 10.066], [7.079, 8.586, 5.679], [10.043, 1.438, 10.68], [4.397, 6.359, 8.556], [4.321, 5.8, 7.059], [3.797, 7.875, 12.364], [2.538, 10.234, 11.166], [8.9, 8.64, 9.888], [7.456, 5.699, 12.257], [8.983, 5.84, 11.638], [0.946, 1.65, 8.321], [9.353, 7.296, 9.073], [2.76, 8.645, 8.09], [5.951, 1.337, 9.578], [3.888, 4.137, 13.926], [8.089, 6.135, 5.453], [7.242, 4.876, 6.1], [9.397, 7.352, 12.168], [4.373, 1.702, 9.622], [3.461, 9.456, 12.263], [6.336, 0.711, 5.197], [3.5, 7.401, 10.851], [2.82, 5.039, 10.159], [6.229, 2.314, 7.236], [5.364, 7.431, 12.717], [2.908, 4.07, 12.625], [0.662, 1.818, 6.71], [0.393, 9.435, 6.103], [3.767, 2.085, 8.171], [6.037, 2.273, 5.639], [2.039, 2.406, 6.134], [8.977, 3.139, 7.908], [6.831, 1.205, 8.237], [-0.02, 0.748, 12.065], [0.237, 0.528, 5.804], [6.647, 10.227, 7.616], [4.456, 2.57, 5.498], [3.451, 2.866, 6.753], [8.819, 8.724, 11.504], [1.895, 8.942, 5.661], [2.848, 3.718, 11.056], [9.952, 2.892, 6.625], [6.951, 3.549, 5.127], [3.434, 4.455, 7.036], [9.718, 8.455, 5.51], [8.378, 7.651, 6.045], [4.19, 2.882, 10.701], [1.586, 2.892, 10.576], [3.227, 8.516, 6.516], [10.037, 1.454, 13.45], [9.902, 4.698, 12.182], [1.618, 0.662, 12.142], [3.613, 6.975, 6.189], [5.215, 4.98, 13.503], [5.288, 5.542, 10.887], [6.135, 9.835, 6.118], [8.885, 6.044, 9.994], [0.512, 7.299, 8.954], [9.857, 9.795, 12.066], [0.296, 9.447, 7.716], [5.799, 5.492, 6.493], [5.896, 5.871, 12.346], [1.499, 9.41, 10.231], [0.711, -0.342, 21.061], [4.546, 8.412, 20.581], [0.634, 6.559, 18.999], [-0.657, -0.339, 22.533], [6.917, 1.721, 16.264], [8.548, 1.407, 22.161], [0.71, 6.658, 21.059], [8.548, 8.406, 22.163], [3.043, 4.924, 15.11], [1.452, 1.834, 17.098], [4.786, 1.091, 17.221], [5.874, 6.6, 18.887], [4.591, 6.66, 22.54], [6.738, 9.07, 13.925], [7.403, -0.343, 22.589], [4.93, 4.814, 18.361], [1.823, 1.408, 20.777], [9.776, 4.858, 18.397], [3.278, 3.942, 17.735], [5.842, 10.025, 19.016], [-0.656, 6.66, 22.534], [7.403, 3.158, 22.588], [3.296, 8.406, 22.164], [5.96, 6.658, 21.066], [3.042, 9.417, 18.116], [9.796, 4.913, 20.576], [1.002, 1.129, 15.101], [7.071, 1.408, 20.777], [8.509, 9.726, 14.685], [0.58, 3.27, 19.042], [6.946, 6.746, 16.648], [0.711, 3.158, 21.06], [4.704, 8.354, 18.477], [7.402, 6.657, 22.59], [4.592, -0.341, 22.538], [7.072, 4.909, 20.776], [1.132, 3.117, 14.793], [6.534, 1.26, 18.262], [7.074, 8.407, 20.777], [4.592, 3.159, 22.54], [3.295, 4.907, 22.166], [0.774, 4.921, 17.048], [8.74, 3.195, 17.907], [3.296, 1.406, 22.166], [4.978, 0.982, 15.222], [2.169, 7.735, 16.091], [9.796, 8.412, 20.577], [4.545, 4.912, 20.582], [0.81, 9.57, 14.604], [-0.657, 3.159, 22.532], [2.15, 3.158, 22.588], [5.857, 8.331, 16.875], [-0.38, 8.367, 17.038], [-0.391, 1.54, 18.221], [5.971, 3.178, 18.9], [5.96, -0.343, 21.066], [8.482, 6.175, 17.69], [0.503, -0.34, 18.863], [8.365, 0.38, 18.376], [2.151, -0.343, 22.588], [9.896, 8.258, 15.072], [9.796, 1.412, 20.575], [1.824, 8.408, 20.773], [8.515, 3.384, 14.801], [8.547, 4.907, 22.162], [5.959, 3.158, 21.066], [4.544, 1.413, 20.582], [1.544, 8.097, 17.919], [7.35, 9.038, 12.047], [2.15, 6.657, 22.587], [8.323, 1.39, 14.739], [1.823, 4.908, 20.775], [7.49, 3.629, 16.407], [0.137, 6.358, 14.594], [9.779, 1.086, 16.186], [2.921, 0.518, 15.408], [6.598, 0.694, 13.901], [2.858, 7.382, 13.56], [10.109, 4.309, 14.052], [6.025, 4.964, 16.65], [1.936, 3.643, 16.395], [2.857, 9.129, 14.761], [2.053, 5.143, 18.698], [1.934, 6.382, 14.858], [9.246, 9.15, 18.69], [4.877, 9.486, 14.628], [2.971, 0.776, 17.644], [3.27, 6.731, 18.402], [7.679, 7.385, 14.923]]}, "run_times": ["melt and quench of 2 cells with the learned potential PET-MAD, 64 runs (161 atoms): 2,047 to 5,762 s each on 4 vCPUs (AMD EPYC, Intel Xeon).", "r²SCAN relaxation, 128 runs (161 atoms): 95 to 1,109 s each on 16 vCPUs (AMD EPYC, Intel Xeon).", "HSE06 single point, 4 runs (161 atoms): 437 to 727 s each on 16 vCPUs (AMD EPYC, Intel Xeon)."]}